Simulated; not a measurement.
{"material": "Im-3m K(110) on P4/mmm MnPt(110)", "family": "joints between two conductors", "design": {"substrate": "MnPt", "film": "K", "fit": 1}, "method": "One abrupt interface between two stoichiometric slabs in vacuum, at 0 K, with the film strained to the substrate. Indices are on the axes of each space group's standard setting. Each crystal was relaxed beforehand in r²SCAN+rVV10 in VASP. The learned potential PET-MAD ranked its faces and endings, and with D3 chose the arrangement, and but for magnetic metals and some other magnets set the film's thinning and inner displacements and each slab's far face, which DFT holds as they are. r²SCAN+rVV10 in our DFT code (PAW, 480 eV, dipole correction) relaxed up to 6 Å on each side of the interface, and the same atoms of each slab alone, for up to three pairs of endings. The values are those of the pair with the highest work of separation less the cost of its two cuts, which is the potential's less what the bare slabs gain in DFT.", "check_against_measurements": {"summary": "The works were compared with published values for 30 pairs. The 6 pairs of solid elements, whose values rest on estimated surface energies, were 0.27 J/m² off (root mean square), but the 24 of a metal on a carbide, nitride or boride, mostly measured as liquid drops and then raised by 28% (the median by which the solid metals' calculated surface energies exceed their liquids' measured surface tensions), were 1.3 J/m² too high on average, and their differences hardly beat predicting none (1.15 against 1.26 J/m²). The work functions of 41 faces, nearly all of elements, were 0.31 eV off, and 0.11 eV too low on average. Works between other compounds, and the distance, are unchecked. About a fifth of the library was added after this comparison: most of its magnets, ordered alloys and semimetals, every crystal of over 24 atoms, and those with Pr, Nd or a noble gas.", "properties": {"work of separation": {"bar": "missed, with an error in a change of 1.18 J/m², against a bar of 0.45 and 1.44 for predicting no change", "least_change_taken_as_resolved": "1.45 J/m²"}, "contact potential": {"bar": "missed, with an error in a change of 0.41 eV, against a bar of 0.30 and 0.82 for predicting no change", "least_change_taken_as_resolved": "0.45 eV"}}}, "warnings": ["r²SCAN often makes a magnetic metal's moments too large, as it may MnPt's.", "Nothing tests how far the two crystals would react in time, or whether this interface could be grown. Other faces, endings or oxygen contents can give very different values."], "substrate": {"formula": "MnPt", "space_group": "P4/mmm", "lattice_lengths_A": [2.826, 2.826, 3.649], "face": "(110)", "cells_in_the_ending": 1, "outer_planes_before_relaxing": "MnPt, MnPt at 2.0 Å", "on_the_relaxed_bare_face": "each element's outermost atom lies at a depth of 0.0 Å for Mn and 0.2 Å for Pt", "bare_work_function_eV": 4.57}, "film": {"formula": "K", "space_group": "Im-3m", "lattice_lengths_A": [5.304, 5.304, 5.304], "face": "(110)", "cells_in_the_ending": 1, "outer_planes_before_relaxing": "K, K at 3.8 Å", "note": "The lattice lengths are the unstrained crystal's, and the bare levels the strained film's.", "bare_work_function_eV": 2.44}, "fit": "3 cells of K(110) on 4 of MnPt(110), with [1-10] along [001], in 58.3 Å² and 60 atoms; the film is strained by +0.4% and −2.7% in the plane and −0.1% along its normal", "values": {"work_of_separation_J_per_m2": 1.1, "shortest_distance_across_A": 3.08, "contact_potential_eV": -2.13}, "standard_errors": {}, "definitions": {"work_of_separation_J_per_m2": "The energy to part the interface into two relaxed slabs, with the film still strained.", "shortest_distance_across_A": "The shortest distance between an atom of the substrate and one of the film.", "contact_potential_eV": "The film's work function less the substrate's, on the bare faces that join."}, "search": ["the learned potential PET-MAD, with D3's dispersion, relaxed 32 placings, and has a work of separation of 1.11 J/m² for this one", "MnPt ends, before relaxing and in one cell of its face, in MnPt, MnPt at 2.0 Å", "MnPt's (110) is (100) on the fcc-like axes that are often used for it", "the potential has no spin, and was given V in place of Mn", "in the search, magnetic MnPt kept its bulk's structure throughout"], "other_endings": [], "bonding": "shortest distance across 3.08 Å (K–Mn, the film's atom first); contacts within 1.17 times their covalent radii and 0.7 Å of both atoms' shortest: K–Mn 6.9 per nm² at 3.08–3.47 Å, K–Pt 10.3 per nm² at 3.41–3.60 Å", "magnetism": ["bulk MnPt is antiferromagnetic, with 4.0 µB on Mn, which came lowest from 6 collinear starts in VASP's r²SCAN before it was relaxed, by 72 meV for each magnetic atom; longer and non-collinear orders weren't tried, and the real crystal's may differ", "in our DFT code's spheres, which differ from VASP's, its magnetic atoms nearest the interface have 4.2 µB on Mn, against 4.2 µB on Mn at the bare face; inside the slab they have 4.0 µB on Mn", "MnPt's cells are counted as magnetic ones, and its slab's moments needn't cancel", "with spins started as in the bulk, the joined cell has 0.1 µB, and its parts −0.1"], "moments_of_the_structures_atoms_bohr_magnetons": [-0.04, -4.23, 4.04, -0.02, -0.0, -4.02, 4.02, -0.01, 0.01, -3.97, 4.21, -0.0, -0.04, -4.23, 4.04, -0.02, -0.0, -4.02, 4.03, -0.01, 0.01, -3.98, 4.17, -0.0, -0.04, -4.23, 4.04, -0.02, -0.0, -4.02, 4.04, -0.01, 0.01, -3.98, 4.16, 0.0, -0.04, -4.23, 4.04, -0.02, -0.0, -4.02, 4.02, -0.01, 0.01, -3.98, 4.22, -0.0, 0.01, 0.0, 0.02, 0.0, 0.01, 0.01, -0.0, -0.0, 0.01, 0.0, -0.0, 0.0], "structure": {"cell_A": [[-7.298, 0.0, 0.0], [-3.649, -7.992, 0.0], [0.0, 0.0, 38.4]], "symbols": "Pt Mn Mn Pt Pt Mn Mn Pt Pt Mn Mn Pt Pt Mn Mn Pt Pt Mn Mn Pt Pt Mn Mn Pt Pt Mn Mn Pt Pt Mn Mn Pt Pt Mn Mn Pt Pt Mn Mn Pt Pt Mn Mn Pt Pt Mn Mn Pt K K K K K K K K K K K K", "substrate_atoms": 48, "positions_from_the_learned_potential_A": [[-5.47, -4.0, 7.14], [-7.3, -2.0, 7.14], [-7.3, -4.0, 9.14], [-5.47, -2.0, 9.14], [-5.47, -4.0, 11.14], [-7.3, -2.0, 11.14], [-7.3, -4.0, 13.14], [-5.47, -2.0, 13.14], [-5.47, -4.0, 15.13], [-7.3, -2.0, 15.13], [-7.3, -4.0, 17.13], [-5.47, -2.0, 17.13], [-1.82, -4.0, 7.14], [-3.65, -2.0, 7.14], [-3.65, -4.0, 9.14], [-1.82, -2.0, 9.14], [-1.82, -4.0, 11.14], [-3.65, -2.0, 11.14], [-3.65, -4.0, 13.14], [-1.82, -2.0, 13.14], [-1.82, -4.0, 15.13], [-3.65, -2.0, 15.13], [-3.65, -4.0, 17.13], [-1.82, -2.0, 17.13], [-1.82, 0.0, 7.14], [-7.3, -5.99, 7.14], [-3.65, 0.0, 9.14], [-5.47, -5.99, 9.14], [-1.82, 0.0, 11.14], [-7.3, -5.99, 11.14], [-3.65, 0.0, 13.14], [-5.47, -5.99, 13.14], [-1.82, 0.0, 15.13], [-7.3, -5.99, 15.13], [-3.65, 0.0, 17.13], [-5.47, -5.99, 17.13], [-5.47, 0.0, 7.14], [-3.65, -5.99, 7.14], [0.0, 0.0, 9.14], [-9.12, -5.99, 9.14], [-5.47, 0.0, 11.14], [-3.65, -5.99, 11.14], [0.0, 0.0, 13.14], [-9.12, -5.99, 13.14], [-5.47, 0.0, 15.13], [-3.65, -5.99, 15.13], [0.0, 0.0, 17.13], [-9.12, -5.99, 17.13], [-3.77, -2.15, 31.26], [-7.42, -7.48, 27.52], [-3.82, -2.16, 23.7], [-7.29, -7.13, 20.02], [-7.42, -4.81, 31.26], [-7.42, -2.15, 27.52], [-7.46, -4.81, 23.86], [-7.3, -2.16, 19.98], [-3.77, -7.48, 31.26], [-3.77, -4.81, 27.52], [-3.82, -7.48, 23.8], [-3.66, -5.0, 20.0]], "relaxed_positions_A": [[-5.47, -4.0, 7.14], [-7.3, -2.0, 7.14], [-7.3, -4.0, 9.14], [-5.47, -2.0, 9.14], [-5.47, -4.0, 11.14], [-7.3, -2.0, 11.14], [-7.3, -4.0, 13.13], [-5.47, -2.0, 13.13], [-5.49, -4.0, 15.11], [-7.3, -2.0, 15.17], [-7.3, -4.05, 17.2], [-5.49, -2.0, 17.07], [-1.82, -4.0, 7.14], [-3.65, -2.0, 7.14], [-3.65, -4.0, 9.14], [-1.82, -2.0, 9.14], [-1.82, -4.0, 11.14], [-3.65, -2.0, 11.14], [-3.65, -4.0, 13.14], [-1.82, -2.0, 13.13], [-1.81, -4.0, 15.11], [-3.65, -2.0, 15.14], [-3.65, -3.95, 17.08], [-1.81, -2.0, 17.07], [-1.82, 0.0, 7.14], [-7.3, -5.99, 7.14], [-3.65, 0.0, 9.14], [-5.47, -5.99, 9.14], [-1.82, 0.0, 11.14], [-7.3, -5.99, 11.14], [-3.65, 0.0, 13.14], [-5.48, -5.99, 13.13], [-1.8, 0.0, 15.11], [-7.3, -6.0, 15.17], [-3.65, -0.04, 17.06], [-5.47, -6.0, 17.09], [-5.47, 0.0, 7.14], [-3.65, -5.99, 7.14], [0.0, 0.0, 9.14], [-9.12, -5.99, 9.14], [-5.47, 0.0, 11.14], [-3.65, -5.99, 11.14], [-0.0, 0.0, 13.13], [-9.12, -5.99, 13.13], [-5.49, 0.0, 15.12], [-3.65, -5.99, 15.16], [-0.0, 0.03, 17.22], [-9.13, -6.0, 17.09], [-3.75, -2.13, 31.33], [-7.4, -7.45, 27.59], [-3.76, -2.13, 23.77], [-7.3, -7.08, 19.99], [-7.4, -4.79, 31.33], [-7.4, -2.13, 27.59], [-7.41, -4.78, 23.94], [-7.31, -2.09, 19.96], [-3.75, -7.46, 31.33], [-3.75, -4.79, 27.59], [-3.76, -7.46, 23.92], [-3.66, -5.08, 19.98]], "largest_force_eV_per_A": 0.059}, "run_times": ["structure search with the learned potential PET-MAD and D3 (60 atoms): 108 s on 16 vCPUs (AMD EPYC).", "r²SCAN+rVV10 relaxation of a slab in our DFT code, 2 runs (48 to 60 atoms): 94 to 3,220 s each on 16 vCPUs (AMD EPYC, Intel Xeon).", "r²SCAN+rVV10 single point of a slab in our DFT code, 2 runs (48 to 60 atoms): 101 to 1,544 s each on 16 vCPUs (AMD EPYC).", "r²SCAN+rVV10 relaxation of a slab in our DFT code (12 atoms): 26 s on 16 vCPUs (AMD EPYC).", "r²SCAN+rVV10 single point of a slab in our DFT code (12 atoms): 25 s on 16 vCPUs (AMD EPYC)."]}